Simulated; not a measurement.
{"formula": "YIn3S6", "space_group": "P2_1/m", "property": "point defect", "of": {"defect": "Mg on Y's site"}, "method": {"name": "r²SCAN supercell at one k-point, searched from several starting structures in PBEsol, corrected for its size, and set against HSE06's band edges", "program": "VASP 6.6.1, with our DFT code for the band edges and the permittivity, and pydefect 0.10.1 for the correction", "known_error": "Twenty-four acceptors' levels were 0.26 eV from measured ones on average, and mostly too deep; formation energies were 0.5 eV off for Schottky and Frenkel pairs, nearly all in halides, and a like calculation of neutral oxygen vacancies was 0.8 eV off."}, "notes": ["Charges from +1 to −1 were calculated, in a supercell of 60 atoms whose images lie 10.8 Å apart. There, at one mean-value k-point, away from Γ, VASP relaxed nine defect structures with PBEsol, and then, with r²SCAN, the best at each charge that the defect held. A relaxation stops, often at its first step in the second functional, once it is predicted to gain under 4 meV more in the first or 8 meV in the second, and that gain is counted. One that runs out of steps may have up to 50 meV left. The size correction (after Kumagai and Oba) uses a static permittivity of 17 to 22 by axis.", "This Mg has no valence electron left to give once the defect's charge is −1, so at +1 the further holes are on the host's atoms. Only the nearest neighbours are listed, so longer bonds may be left out.", "The remaining notes are on the crystal's structure and ground state.", "The gap in r²SCAN is typically 20 to 30% too narrow, by our tests."], "caution": "Some of these results are doubtful; see the notes after them.", "structure": {"cell": {"a": 10.85, "b": 3.852, "c": 11.221, "beta": 111.95}, "sites": [["Y", "2e", 0.2019, 0.25, 0.051], ["In", "2e", 0.334, 0.25, 0.4387], ["In", "2e", 0.5962, 0.25, 0.1692], ["In", "2e", 0.9824, 0.25, 0.7048], ["S", "2e", 0.1049, 0.25, 0.4515], ["S", "2e", 0.2396, 0.25, 0.7976], ["S", "2e", 0.5616, 0.25, 0.3961], ["S", "2e", 0.5895, 0.25, 0.9283], ["S", "2e", 0.7606, 0.25, 0.7449], ["S", "2e", 0.9631, 0.25, 0.101]], "relaxed_in": "r²SCAN", "starting_structure": "a calculated one from the Alexandria database"}, "values": {"host_band_gap_eV": 1.98, "stable_charges": [1, -1], "transition_levels": [{"charges": "+1/-1", "above_valence_band_eV": 0.91, "below_conduction_band_eV": 1.07}], "formation_energy_with_fermi_level_at_valence_band_top_eV": {"+1": 0.25, "0": 1.48, "-1": 2.07}, "formation_energy_with_fermi_level_in_mid_gap_eV": 1.08, "growth_for_these_energies": {"favours_the_defect": "most", "chemical_potentials_from_elements_at_0_K_eV": {"Mg": -3.49, "Y": -6.02}, "in_equilibrium_with": ["the phases into which the crystal would decompose, in its place", "elemental S", "solid In₂S₃ from the Materials Project", "solid Y₂S₃ (structure by analogy)", "solid MgIn₂S₄ from the Materials Project"]}, "capture_of_a_carrier": {"charge_before": 0, "captures": "electron", "zero_phonon_line_eV": 1.39, "relaxation_energy_eV": 0.63, "mean_phonon_energy_meV": 25, "huang_rhys_factor": 25.5, "classical_barrier_to_nonradiative_capture_eV": 0.23, "emission_peak_if_radiative_eV": 0.76, "emission_width_at_300_K_eV": 0.44}}, "ground_state": {"method": "r²SCAN", "program": "our DFT code", "energy_above_hull_meV_per_atom": 34, "magnetic_order": "none"}, "notes_on_the_results": {"notes": ["Aligned by the mean electrostatic potential, HSE06's valence-band top lies 0.37 eV below r²SCAN's, and its conduction-band bottom 0.04 eV above r²SCAN's, whose gap is 1.57 eV with the supercell's settings. Unless it is said below, a deep level stays put while those edges move, so its depth changes by that edge's shift.", "The level (+1/−1) takes more than one electron at once (negative U), and there the charge 0 lies 0.32 eV higher.", "At a charge of −1, it has 8 S at 2.57 to 3.12 Å, where Y had 8 S at 2.75 to 3.02 Å, and lies 0.3 Å off the site. At a charge of +1, it has 5 S at 2.49 to 2.80 Å, where Y had 8 S at 2.75 to 3.02 Å (of which 3 S are now 3.12 to 3.76 Å away), and lies 0.7 Å off the site, and one S atom has moved 0.8 Å towards the defect's site, and two S have formed a bond of 2.12 Å.", "These energies put the crystal 34 meV per atom above its competing phases of other formulas, so it is taken as level with them, which narrows the chemical potentials' range or fixes them.", "At a charge of 0 the defect can capture an electron from the conduction-band bottom, which frees 1.39 eV. The atoms then move, by 5.2 amu^½ Å in mass-weighted distance, and give 0.63 eV to phonons, so the emission peaks at 0.76 eV. Of that relaxation, 0.15 eV is the correction for the cell's size, mostly for the ions' polarisation beyond it. The motion and its forces are only those within the cell. By the forces that set off that motion, the phonons' mean energy is 25 meV, and so the Huang–Rhys factor is 26. That makes the band 0.29 eV wide at half its height in the cold, and 0.44 eV at 300 K. The two states' parabolas cross 0.23 eV up, which is the classical barrier to capture without light. Any error in HSE06's gap passes into these energies. This capture is at the level (0/−1), 0.59 eV above the valence-band top and 1.39 eV below the conduction-band bottom. That isn't among the levels above, since the state at a charge of 0 misses being stable by 0.32 eV where it comes nearest. In that state, with one unpaired electron and 70% of the atoms' spin on two S, it has 5 S at 2.52 to 2.73 Å, where Y had 8 S at 2.75 to 3.02 Å (of which 3 S are now 3.38 to 3.54 Å away), and lies 0.7 Å off the site. Stiff modes rule the phonons' mean energy, so the Huang–Rhys factor is a lower bound. In our tests in GaN, this method's emission peaks were 0.15 to 0.9 eV too low."]}, "run_times": {"this_property": ["Our DFT code, r²SCAN single point (20 atoms, 24 k-points): 14 s on 4 vCPUs (Intel Xeon 6975P-C).", "Our DFT code, HSE06 single point with band energies (20 atoms, 30 k-points, bands at 3 k-points): 3.9 min on 16 vCPUs (AMD EPYC).", "Our DFT code, r²SCAN single point with band energies (20 atoms, 48 k-points, bands at 4 k-points): 21 s on 4 vCPUs (Intel Xeon).", "Our DFT code, r²SCAN DFPT Γ-point phonons, permittivity and Born charges with their ground state (20 atoms, 40 k-points, further k-points of its own for the field's response): 5.2 min on 4 vCPUs (AMD EPYC).", "pydefect, finite-size charge corrections, 15 runs: 2 to 4 s each on 4 vCPUs, summing to 34 s.", "Its runs, timed or not, include those on the perfect crystal, and any on an element, but not those behind its hull of competing phases."]}}